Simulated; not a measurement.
{"formula": "CsK2In3Br6", "space_group": "C2/m", "property": "orbital make-up of the electronic states", "method": {"name": "r²SCAN+rVV10, with Löwdin's projections of the states", "program": "our DFT code", "known_error": "In our tests on 61 crystals, our DFT code and VASP agreed within 0.05 eV on a centre and 1 point on a share nine times in ten, but another choice of orbitals often changes a share by 10 to 60% of itself, and typically moves a centre by 0.1 eV, or by 0.3 for an early metal's d and 0.7 for a metal's p."}, "notes": ["Our DFT code projects the states on free atoms' orbitals, made orthogonal by Löwdin's method, and our own script averages over energy, so counts and shares are approximate.", "A shell's centre is the mean energy of the middle 80% of its filled states, over all its element's atoms, and its marks are the means around their 10% and 90% points. Its count includes its share of the bonds, so a formally empty shell has one too.", "Energies are from the valence-band top, and states are counted down to −17 eV. A shell may have gaps between its marks, so its centre is a mean and needn't be a level. Weight in a distant band can pull a mark far out, and the centre too.", "The shares of the highest filled and the lowest empty state are means over any states that are degenerate with them. Those within 0.3 eV can differ, since a flatter band nearby can outweigh that state.", "The rest of the states lies in shells that aren't named, such as most elements' outer s, or in no orbital, as between the atoms. Most metals' empty p shells aren't projected on, so their neighbours' counts and shares take in part of that weight.", "The empty d shell of Cs isn't projected on, so the other atoms' shares take in part of that weight.", "These states are calculated without spin–orbit coupling, which would split Br 4p, Cs 5p and In 5p.", "The remaining notes are on the crystal's structure and ground state.", "The gap of a halide in r²SCAN+rVV10 is typically 25 to 35% too narrow, by our tests."], "caution": "The crystal's structure or ground state is in some doubt; see the notes after the results.", "values": {"filled_shells": {"Cs 5p": {"electrons_per_atom": 5.9, "centre_eV": -7.68, "lower_mark_eV": -7.7, "upper_mark_eV": -7.2}, "K 3p": {"electrons_per_atom": 6.0, "centre_eV": -13.06, "lower_mark_eV": -13.2, "upper_mark_eV": -13.0}, "In 5s": {"electrons_per_atom": 1.9, "centre_eV": -2.61, "lower_mark_eV": -4.4, "upper_mark_eV": -0.3}, "In 5p": {"electrons_per_atom": 0.9, "centre_eV": null, "lower_mark_eV": null, "upper_mark_eV": -1.5}, "Br 4p": {"electrons_per_atom": 5.5, "centre_eV": -2.1, "lower_mark_eV": -3.4, "upper_mark_eV": -1.0}}, "shares_within_0.3_eV_of_the_valence_band_top_percent": {"Br 4p": 56, "In 5s": 41, "In 5p": 1, "the rest": 2}, "shares_within_0.3_eV_of_the_conduction_band_bottom_percent": {"In 5p": 82, "Br 4p": 4, "the rest": 13}, "shares_of_the_highest_filled_state_percent": {"Br 4p": 59, "In 5s": 39, "the rest": 2}, "shares_of_the_lowest_empty_state_percent": {"In 5p": 83, "Br 4p": 2, "the rest": 15}}, "structure": {"cell": {"a": 18.51, "b": 5.239, "c": 8.485, "beta": 78.61}, "sites": [["Cs", "2a", 0, 0, 0], ["K", "4i", 0.345, 0, 0.572], ["In", "2c", 0, 0, 0.5], ["In", "4i", 0.3348, 0, 0.0901], ["Br", "4i", 0.1676, 0, 0.6693], ["Br", "4i", 0.174, 0, 0.1742], ["Br", "4i", 0.498, 0, 0.7238]], "relaxed_in": "r²SCAN+rVV10", "starting_structure": "a calculated one from the Alexandria database"}, "ground_state": {"method": "r²SCAN+rVV10", "program": "our DFT code", "energy_above_hull_meV_per_atom": 54, "magnetic_order": "none"}, "notes_on_the_results": {"notes": ["Part of In 5p lies far down, among the s bands, which pull its lower mark down to −14.4 eV, and can pull its centre too, which comes out at −4.12 eV, so neither is given as a value.", "The highest energy at which Cs 5p holds most of the states is −7.57 eV, and the next band begins 2.90 eV above that. The highest energy at which K 3p holds most of the states is −12.92 eV, and the next band begins 5.15 eV above that.", "The remaining notes are on the crystal's structure and ground state.", "The crystal's relaxation moved far from the starting structure."]}, "run_times": {"this_property": ["Our DFT code, r²SCAN+rVV10 single point with density of states (12 atoms, 75 k-points, 847-point k-mesh for the density of states): 87 s on 16 vCPUs (Intel Xeon)."]}}